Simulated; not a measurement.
{"formula": "PbWO4", "space_group": "I4_1/a", "property": "the elastic constants, and the bulk, shear and Young's moduli", "method": {"name": "small strains, starting from the crystal as relaxed in r²SCAN+D3", "program": "our DFT code", "run_in": "r²SCAN+D3", "as_run": ["Our DFT code strained the relaxed crystal, in r²SCAN+D3."], "in_general": "The cell is strained slightly along each independent direction, its atoms are relaxed, and the elastic constants are read from the stresses, in the ground state's own method and magnetic order. The moduli are Hill's means for a dense polycrystal at 0 K. They say how a perfect crystal gives at first, and nothing of when it yields or breaks. Our DFT code, VASP or ABINIT gives the forces and stresses, and our own scripts fit the constants to them. Outside our DFT code they also relax the atoms, and they correct VASP's stress for its cutoff."}, "notes": ["Our DFT code strained the relaxed crystal, in r²SCAN+D3."], "caution": "Some of these results are doubtful; see the notes after them.", "structure": {"origin_choice": 2, "cell": {"a": 5.462, "c": 11.954}, "sites": [["Pb", "4a", 0, 0.25, 0.125], ["W", "4b", 0, 0.25, 0.625], ["O", "16f", 0.1431, 0.0184, 0.7078]], "relaxed_in": "r²SCAN+D3", "starting_structure": "a measured one from the Crystallography Open Database"}, "values": {"bulk_modulus_in_GPa": 77, "shear_modulus_in_GPa": 27, "Young's_modulus_in_GPa": 73}, "notes_on_the_results": {"notes": ["Elastic constants in GPa (atoms relaxed under strains of about 1%, x along a and y in the plane of a and b): C₁₁ = 118, C₁₂ = 73.8, C₁₃ = 54.4, C₃₃ = 100, C₄₄ = 26.6, C₆₆ = 43.3, C₁₆ = −14.5.", "A polycrystal, by Hill's mean: bulk modulus 77.0 GPa, shear modulus 27.3 GPa, Young's modulus 73.4 GPa, Poisson's ratio 0.34."], "on_the_method": {"caveats": ["D3's coefficients change steeply with this crystal's size, which may have given it a false cell, energy, modulus or magnetic order."]}}, "run_times": {"this_calculation": ["Our DFT code, r²SCAN+D3 relaxation in a fixed cell for the elastic constants, 5 runs (12 atoms, 128 k-points): from 4 s (1 step) to 61 s (7 steps) on 16 vCPUs, summing to 2.8 min."]}}